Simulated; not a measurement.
{"series": "Co(CH3NC(CH3)NCH2)(Me-amd)* (Me-amd is N,N'-dimethylacetamidinate, C4H9N2), on the clean faces of conductors", "what_changes": "the face", "about": "These values are gathered from the members' own records, and the series may have further members that aren't given here. A pair of members is compared in the methods that have both. The methods disagree on it if two put it in opposite orders, each by more than any stated margin, and it's otherwise too close to tell if one is within that margin. Signs are counted likewise. A percentage is null where the mean size is within the margin. Agreement between methods doesn't show that they're right.", "quantities": [{"quantity": "the energy of Co(solid) + 8 CH4(g) + 4 NH3(g) → Co(CH3NC(CH3)NCH2)(Me-amd)* + 13.5 H2(g), in eV", "methods_and_checks": ["Plane-wave PAW DFT. rev-vdW-DF2 made the structures and vibrations, from starts that learned potentials proposed, and r²SCAN+rVV10, optB88-vdW and RPBE are single points on those structures. optB88-vdW is close kin to rev-vdW-DF2, so their agreement shows little, and RPBE has no dispersion, so it binds large fragments too weakly. A star marks what is adsorbed. Each fragment is alone in its cell on a clean face, where a film that grows is crowded and rough. Energies are electronic, with no zero-point energy unless they say so. Against 9 binding energies of H, O and small molecules on Ru, Rh and Ir, derived from measurements, the mean absolute error was 0.33 eV (29% of the mean size) in rev-vdW-DF2, 0.49 (43%) in r²SCAN+rVV10, 0.33 (29%) in optB88-vdW and 0.29 (25%) in RPBE. In rev-vdW-DF2, all of them were too strong. RPBE's error is mostly that of NH₃ and two alkanes, which it binds too weakly or not at all. In rev-vdW-DF2, 7 differences between them of over 0.2 eV (0.61 on average) were 25% off, and 100% had the right sign. So rev-vdW-DF2 missed our pass mark (0.2 eV and 25%, with differences under 50% off and 85% right in sign). Trends between faces are barely tested. No measured case had a halogen, a precursor or a large ligand, or was on Mo or a compound. In all 26 whole reactions that were checked against tabulated enthalpies (of metal halides, carbonyls and RuO₄), all four methods put the way from the gaseous precursor to the film too far uphill, by a mean 1.6 to 1.9 eV a molecule (47% to 57% of the mean size). Their spread doesn't show this error, and how it's shared among the steps is unknown."], "members": [{"member": "Co(0001)", "note": "It changes the cell's moment by -2.3 μB in rev-vdW-DF2, but by +1.3 in r²SCAN+rVV10, so their magnetic states may differ.", "rev-vdW-DF2": 7.67, "r²SCAN+rVV10": 9.06, "optB88-vdW": 7.51, "RPBE": 13.08}, {"member": "CoAl(110)", "note": "It has a moment, but r²SCAN+rVV10 would make the whole slab a magnet. So that method ran without spin, and its energy includes rev-vdW-DF2's change with spin, of -0.13 eV. The solid metal has r²SCAN+rVV10's own change with spin, which is larger than rev-vdW-DF2's. So no energy against it is given in that method where the surface takes rev-vdW-DF2's.", "rev-vdW-DF2": 7.39, "optB88-vdW": 7.23, "RPBE": 11.55}, {"member": "CoSi(100)", "note": "In DFT 1 of its 5 starts didn't stay whole, and the lowest of those became Co(CH3NC(CH3)NCH2)* + Me-amd*, so this minimum may be a high and short-lived one, whose energy is no guide to how strongly the face binds it.", "rev-vdW-DF2": 6.17, "r²SCAN+rVV10": 7.26, "optB88-vdW": 5.96, "RPBE": 10.48}, {"member": "CoSi₂(110)", "rev-vdW-DF2": 6.98, "r²SCAN+rVV10": 7.97, "optB88-vdW": 6.71, "RPBE": 11.08}], "agreement": {"margin": 0.05, "all methods but RPBE": {"on_each_member's_sign": {"agree": 4, "disagree": 0}, "on_each_pair's_order": {"agree": 6, "disagree": 0}}, "all methods": {"on_each_member's_sign": {"agree": 4, "disagree": 0}, "on_each_pair's_order": {"agree": 6, "disagree": 0}}, "optB88-vdW against rev-vdW-DF2": {"on_each_member's_sign": {"agree": 4, "disagree": 0}, "on_each_pair's_order": {"agree": 6, "disagree": 0}, "mean_difference": -0.2, "mean_absolute_difference_as_percent_of_the_mean_size": 2.8, "mean_absolute_difference_in_changes_between_members_as_percent_of_their_mean_size": 7.7}, "r²SCAN+rVV10 against rev-vdW-DF2": {"on_each_member's_sign": {"agree": 3, "disagree": 0}, "on_each_pair's_order": {"agree": 3, "disagree": 0}, "mean_difference": 1.16, "mean_absolute_difference_as_percent_of_the_mean_size": 16.7, "mean_absolute_difference_in_changes_between_members_as_percent_of_their_mean_size": 26.7}, "RPBE against rev-vdW-DF2": {"on_each_member's_sign": {"agree": 4, "disagree": 0}, "on_each_pair's_order": {"agree": 6, "disagree": 0}, "mean_difference": 4.5, "mean_absolute_difference_as_percent_of_the_mean_size": 63.7, "mean_absolute_difference_in_changes_between_members_as_percent_of_their_mean_size": 83.1}}}]}